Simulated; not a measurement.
{"formula": "Ca2Pt3O8", "space_group": "R-3m", "property": "point defect", "of": {"defect": "Y on Ca's site"}, "method": {"name": "r²SCAN supercell at one k-point, searched from several starting structures in PBEsol, corrected for its size, and set against HSE06's band edges", "program": "VASP 6.6.1, with our DFT code for the band edges and the permittivity, and pydefect 0.10.1 for the correction", "known_error": "Twenty donors' levels were 0.15 eV from measured ones on average, but the seven deeper than 0.1 eV were 0.4 off and the worst 1.4; formation energies were 0.5 eV off for Schottky and Frenkel pairs, nearly all in halides, and a like calculation of neutral oxygen vacancies was 0.8 eV off."}, "notes": ["Charges from +1 to −1 were calculated, in a supercell of 78 atoms whose images lie 10.8 Å apart. There, at one mean-value k-point, away from Γ, VASP relaxed ten defect structures with PBEsol, and then, with r²SCAN, the best at each charge that the defect held. A relaxation stops, often at its first step in the second functional, once it is predicted to gain under 4 meV more in the first or 8 meV in the second, and that gain is counted. One that runs out of steps may have up to 50 meV left. The size correction (after Kumagai and Oba) uses a static permittivity of 7.4 to 9.5 by axis.", "The remaining notes are on the crystal's structure and ground state.", "In our tests on compounds of Rh, Ir, Pd, Pt or Au with oxygen or a halogen, the gap in r²SCAN was typically 30 to 50% narrower than HSE06's, which may itself be too wide."], "caution": "Some of these results are doubtful; see the notes after them.", "structure": {"cell": {"a": 6.223, "c": 15.366}, "sites": [["Ca", "6c", 0, 0, 0.3548], ["Pt", "9d", 0.5, 0, 0.5], ["O", "6c", 0, 0, 0.1045], ["O", "18h", 0.149, 0.851, 0.2377]], "relaxed_in": "r²SCAN", "starting_structure": "a measured one from the Crystallography Open Database"}, "values": {"host_band_gap_eV": 2.91, "stable_charges": [1, 0], "further_charges_may_be_stable": true, "transition_levels": [{"charges": "+1/0", "above_valence_band_eV": 1.96, "below_conduction_band_eV": 0.95, "kind": "electron localised at the defect"}], "formation_energy_with_fermi_level_at_valence_band_top_eV": {"+1": -0.4, "0": 1.56}, "formation_energy_with_fermi_level_in_mid_gap_eV": 1.05, "growth_for_these_energies": {"chemical_potentials_from_elements_at_0_K_eV": {"Y": -9.04, "Ca": -6.04}, "in_equilibrium_with": ["solid CaPtO₃ from the Materials Project", "solid CaPt₃O₆ (structure by analogy)", "solid Y₂Pt₂O₇ from the Materials Project"]}, "unpaired_electrons": {"+1": 0, "0": 1}, "capture_of_a_carrier": {"charge_before": 0, "captures": "hole", "zero_phonon_line_eV": 1.96, "relaxation_energy_eV": 0.94, "mean_phonon_energy_meV": 44, "huang_rhys_factor": 21.2, "classical_barrier_to_nonradiative_capture_eV": 0.28, "emission_peak_if_radiative_eV": 1.02, "emission_width_at_300_K_eV": 0.58}}, "ground_state": {"method": "r²SCAN", "program": "our DFT code", "energy_above_hull_meV_per_atom": 0, "magnetic_order": "none"}, "notes_on_the_results": {"notes": ["Aligned by the mean electrostatic potential, HSE06's valence-band top lies 0.98 eV below r²SCAN's, and its conduction-band bottom 0.56 eV above r²SCAN's, whose gap is 1.37 eV with the supercell's settings. These values leave out spin–orbit coupling, which widens the ground state's gap by 0.06 eV. Unless it is said below, a deep level stays put while those edges move, so its depth changes by that edge's shift.", "At the level (+1/0) the electron is localised on a single Pt (one with 6 O neighbours). Its energy is taken from the orbital that it fills, in the distorted cell with that orbital empty, since r²SCAN would spread it out, and moves with the conduction-band bottom from r²SCAN to HSE06. It isn't known whether the defect can turn negative, since no starting structure put a second electron into the first one's distortion.", "At a charge of +1, it has 6 O at 2.23 to 2.34 Å, where Ca had 6 O at 2.29 to 2.41 Å. At a charge of 0 the defect has the localised electron. 52% of its orbital is on one Pt, with 33% in all on two O nearby. The Pt's 6 bonds to O, of 2.02 to 2.05 Å, lengthen by between 0.02 and 0.26 Å.", "By these energies the crystal can't form from O₂ at 1000 K and 1 bar (−1.10 eV for O), so the growth that needs the least of that gas is taken, whether or not it is the best.", "At a charge of 0 the defect can capture a hole from the valence-band top, which frees 1.96 eV. The atoms then move, by 3.0 amu^½ Å in mass-weighted distance, and give 0.94 eV to phonons, so the emission peaks at 1.02 eV. Of that relaxation, 0.15 eV is the correction for the cell's size, mostly for the ions' polarisation beyond it. The motion and its forces are only those within the cell. By the forces that set off that motion, the phonons' mean energy is 44 meV, and so the Huang–Rhys factor is 21. That makes the band 0.48 eV wide at half its height in the cold, and 0.58 eV at 300 K. The two states' parabolas cross 0.28 eV up, which is the classical barrier to capture without light. Any error in HSE06's gap passes into these energies. Stiff modes rule the phonons' mean energy, so the Huang–Rhys factor is a lower bound. In our tests in GaN, this method's emission peaks were 0.15 to 0.9 eV too low.", "At a charge of −1 the extra electrons spread widely from each of the search's usual starting structures that settled in PBEsol, whose conduction band lies too low. So four distorted starting structures were relaxed again at a k-point where that band lies 0.14 eV higher. None gave a settled structure with those electrons localised in the gap. A DX centre isn't ruled out.", "By this method an electron also traps itself in the perfect crystal, by 0.55 eV, so no more than the rest of its depth binds it to the defect.", "With the Fermi level less than 0.40 eV above the valence-band top its energy is below zero, so it would form until it had pushed the Fermi level back.", "Only the nearest neighbours are listed, so longer bonds may be left out. Where Y has a partly filled d shell, its levels are less sure, since r²SCAN misplaces such a shell. In such a compound of Pt, HSE06's gap may be too wide as well as too narrow, and the levels' depths err with it. The edges' error also passes into the formation energies of charged states, and of those with a shallow or localised carrier.", "The remaining notes are on the crystal's structure and ground state.", "Learned potentials relaxed some other structures of this formula and put them higher, and DFT didn't calculate them, so one may still be lower."]}, "run_times": {"this_property": ["Our DFT code, r²SCAN single point (13 atoms, 4×4×4 k-mesh): 6 s on 4 vCPUs (AMD EPYC).", "Our DFT code, HSE06 single point with band energies (13 atoms, 108 k-points, bands at 2 k-points): 61 s on 16 vCPUs (AMD EPYC).", "Our DFT code, r²SCAN single point with band energies (13 atoms, 5×5×5 k-mesh, bands at 4 k-points): 7 s on 4 vCPUs (AMD EPYC).", "Our DFT code, r²SCAN DFPT Γ-point phonons, permittivity and Born charges with their ground state (13 atoms, 108 k-points, further k-points of its own for the field's response): 32 s on 16 vCPUs (AMD EPYC).", "pydefect, finite-size charge corrections, 17 runs: 2 to 4 s each on 4 vCPUs (AMD EPYC), summing to 43 s.", "Its runs, timed or not, include those on the perfect crystal, and any on an element, but not those behind its hull of competing phases."]}}